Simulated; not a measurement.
{"formula": "LiSbS2", "space_group": "C2/c", "property": "elastic stiffness", "method": {"name": "r²SCAN, from the stresses under strains of about 1% with the atoms relaxed, at 0 K", "program": "dft", "known_error": "In our tests of r²SCAN on semiconductors and insulators without moments, the bulk modulus was typically 6% from the measured one (167 crystals), and the shear modulus 4%, mostly too high (57)."}, "notes": ["The constants are the independent ones, in Voigt's notation, with x along a and y in the plane of a and b.", "The first three moduli are a polycrystal's, as Hill's means of Reuss's and Voigt's bounds, and they give the sound speeds and the Debye temperature. The hydrostatic bulk modulus is a single crystal's, in the limit of zero pressure. The minimum conductivity is Cahill's estimate of what vibrations alone would carry in the same solid fully disordered, at high temperature, and isn't the crystal's.", "An elastically stable crystal can still have unstable vibrations.", "The values leave out spin–orbit coupling.", "The remaining notes are on the crystal's structure and ground state.", "A real form can lie above another if it is made at high pressure or temperature. DFT can also misrank two forms, as r²SCAN puts rutile above anatase, and hcp Co above bcc."], "caution": "The crystal's structure or ground state is in some doubt; see the notes after the results.", "structure": {"cell": {"a": 7.962, "b": 7.979, "c": 6.721, "beta": 126.03}, "sites": [["Li", "4e", 0, 0.1262, 0.25], ["Sb", "4e", 0, 0.6441, 0.25], ["S", "8f", 0.2288, 0.1531, 0.7422]], "relaxed_in": "r²SCAN", "starting_structure": "a calculated one from the Materials Project"}, "values": {"bulk_modulus_GPa": 30.8, "shear_modulus_GPa": 17.0, "young_modulus_GPa": 43.2, "poisson_ratio": 0.27, "elastically_stable": true, "elastic_constants_GPa": {"C11": 45.8, "C12": 19.2, "C13": 33.8, "C22": 39.9, "C23": 9.6, "C33": 84.9, "C44": 10.3, "C55": 26.8, "C66": 22.8, "C15": 2.1, "C25": 0.2, "C35": 12.8, "C46": -0.5}, "density_g_per_cm3": 3.71, "hydrostatic_bulk_modulus_GPa": 28.7, "bulk_modulus_bounds_GPa": [28.7, 32.9], "shear_modulus_bounds_GPa": [14.9, 19.2], "universal_anisotropy_index": 1.6, "bulk_over_shear_modulus": 1.81, "young_moduli_along_x_y_z_GPa": [26.0, 31.5, 54.6], "linear_compressibilities_along_x_y_z_per_TPa": [9.16, 19.1, 6.58], "longitudinal_sound_speed_km_per_s": 3.8, "transverse_sound_speed_km_per_s": 2.14, "mean_sound_speed_km_per_s": 2.38, "debye_temperature_K": 255, "minimum_lattice_thermal_conductivity_W_per_m_K": 0.58}, "ground_state": {"method": "r²SCAN", "program": "dft", "energy_above_hull_meV_per_atom": 15, "magnetic_order": "none"}, "notes_on_the_results": {"notes": ["The remaining notes are on the crystal's structure and ground state.", "The crystal lies 15 meV per atom above another structure of this formula, one from our own calculations in space group Pnma.", "Without spin–orbit coupling, a narrow gap in r²SCAN of a compound of Sb, Te, Hg or Tl can be too wide as well as too narrow."]}, "run_times": {"this_property": ["r²SCAN relaxation in a fixed cell for the elastic constants, 9 runs (8 atoms, 288 k-points): from 14 s (4 steps) to 34 s (6 steps) on 16 vCPUs (AMD EPYC), summing to 3.4 min.", "r²SCAN single point for the elastic constants (8 atoms, 288 k-points): 12 s on 4 vCPUs (AMD EPYC).", "Together these used 56 vCPU-minutes."]}}